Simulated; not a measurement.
{"formula": "HgCd3Se4", "space_group": "Pmn2_1", "property": "point defect", "of": {"defect": "Se on Cd's site", "site": ["Cd", "2a", 0, 0.8335, 0.5008]}, "method": {"name": "HSE06 supercell at one k-point, with the atoms held where r²SCAN+rVV10 left them after a search in PBEsol, and corrected for its size", "program": "VASP 6.6.1, with our DFT code for the band gap and the permittivities, and pydefect 0.10.1 for the correction"}, "notes": ["Charges from +4 to −2 were calculated, in a supercell of 48 atoms whose images lie 10.3 Å apart. There, at one mean-value k-point, away from Γ, VASP relaxed 31 defect structures with PBEsol, and then, with r²SCAN+rVV10, the best at each charge that the defect held. A relaxation stops, often at its first step in the second functional, once it is predicted to gain under 4 meV more in the first or 8 meV in the second, and that gain is counted. One that runs out of steps may have up to 50 meV left. The size correction (after Kumagai and Oba) uses a static permittivity of 11.6 to 12.4 by axis. Of two sites it is on the one that is lowest at a charge of +4, by 0.08 eV in PBEsol. Its other charges were started only there, and on another site its levels may differ.", "Only the nearest neighbours are listed, so longer bonds may be left out.", "The remaining notes are on the crystal's structure and ground state.", "Without spin–orbit coupling, a narrow gap in r²SCAN+rVV10 of a compound of Sb, Te, Hg or Tl can be too wide as well as too narrow.", "With spin–orbit coupling a gap in r²SCAN+rVV10 is usually too narrow, so it needn't be nearer the real one than the gap without."], "caution": "Some of these results are doubtful; see the notes after them.", "structure": {"cell": {"a": 8.643, "b": 7.488, "c": 7.061}, "sites": [["Hg", "2a", 0, 0.1661, 0], ["Cd", "2a", 0, 0.8335, 0.5008], ["Cd", "4b", 0.25, 0.6665, 0.0006], ["Se", "2a", 0, 0.1665, 0.6222], ["Se", "2a", 0, 0.8311, 0.1261], ["Se", "4b", 0.2485, 0.6658, 0.626]], "relaxed_in": "r²SCAN+rVV10", "starting_structure": "a calculated one from the Alexandria database"}, "values": {"host_band_gap_eV": 1.14, "stable_charges": [2, 1, 0], "transition_levels": [{"charges": "+2/+1", "above_valence_band_eV": 0.22, "below_conduction_band_eV": 0.92}, {"charges": "+1/0", "above_valence_band_eV": 0.41, "below_conduction_band_eV": 0.73}]}, "ground_state": {"method": "r²SCAN+rVV10", "program": "our DFT code", "energy_above_hull_meV_per_atom": 11, "magnetic_order": "none"}, "notes_on_the_results": {"notes": ["VASP then ran HSE06 on five of the defect's structures and on the perfect cell, with the atoms held. Those are the states that were stable in r²SCAN or might become so, and the hybrid hasn't tested any other charge. The valence-band top is the perfect cell's highest level, moved by r²SCAN's step from its k-point to the true top, and the gap of 1.1 eV is HSE06's by our DFT code. These values leave out spin–orbit coupling, which narrows the ground state's gap by 0.11 eV.", "As the Fermi level rises through the gap, the defect's charge goes from +2 to +1, then 0. (+2/+1) lies 0.22 eV above the valence-band top and 0.92 eV below the conduction-band bottom. (+1/0) lies 0.41 eV above the valence-band top and 0.73 eV below the conduction-band bottom. No negative state was found to be stable in the gap.", "Counting from the valence-band top, the study from r²SCAN+rVV10's energies, in the same gap, has (+2/+1) at 0.21 eV; (+1/0) at 0.40 eV.", "At a charge of +2, it has 4 Se at 2.49 to 2.70 Å, where Cd had 4 Se at 2.64 Å. At a charge of +1, with one unpaired electron and 83% of the atoms' spin on two Se, it has 4 Se at 2.52 to 3.03 Å, where Cd had 4 Se at 2.64 Å, and lies 0.5 Å off the site. At a charge of 0, it has 3 Se at 2.54 to 2.60 Å, where Cd had 4 Se at 2.64 Å (of which 1 Se is now 3.38 Å away), and lies 0.9 Å off the site.", "That near the valence-band top, and at so high a charge, (+2/+1) may not lie in the gap at all, given the error of the correction for the cell's size.", "The charge +1 is stable by only 0.09 eV, which is within this method's error, so it may not be stable at all.", "Another form of this crystal is 1 meV per atom lower, so this one may be unstable to a distortion that this supercell can't hold.", "The remaining notes are on the crystal's structure and ground state.", "The ground state's band edges weren't searched for again with spin–orbit coupling, so its gap with that may be too wide."], "on_the_method": {"known_error": "This sort of defect wasn't checked systematically, but donors' levels deeper than 0.1 eV were 0.3 eV from measured ones on average, and anion vacancies' 0.5 eV."}}, "run_times": {"this_property": ["Our DFT code, r²SCAN single point, 2 runs (16 atoms): 14 s (24 k-points) and 29 s (96 k-points) on 4 vCPUs (AMD EPYC).", "Our DFT code, r²SCAN single point with band energies (16 atoms, 54 k-points, bands at 90 k-points): 44 s on 16 vCPUs (AMD EPYC).", "Our DFT code, r²SCAN single point with band energies (16 atoms, 54 k-points, bands at 4 k-points): 20 s on 4 vCPUs (AMD EPYC).", "Our DFT code, HSE06 single point (16 atoms, 36 k-points): 2.6 min on 32 vCPUs (AMD EPYC).", "Our DFT code, r²SCAN single point with band energies (16 atoms, 54 k-points, bands at 4 k-points): 40 s on 4 vCPUs (AMD EPYC).", "Our DFT code, r²SCAN DFPT Γ-point phonons, permittivity and Born charges with their ground state (16 atoms, 96 k-points, further k-points of its own for the field's response): 5.3 min on 16 vCPUs (AMD EPYC).", "pydefect, finite-size charge corrections, 32 runs: 2 to 4 s each on 4 vCPUs (AMD EPYC), summing to 77 s.", "Its runs, timed or not, include those on the perfect crystal, and the semilocal search for the defect's structures."]}}